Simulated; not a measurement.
{"formula": "CsPuHCl6", "space_group": "P1", "property": "magnetic ground state among collinear orders", "method": {"name": "r²SCAN+rVV10", "program": "dft", "known_error": "On compounds of Ce, Yb and the actinides in our tests, it told rightly whether a magnet has a net moment or is an antiferromagnet in 29 of 41, and gave moments to 30 of 43 that have no magnetic order."}, "notes": ["The moments are spins alone, and a site's is that within a sphere whose radius is about 0.4 of its atom's shortest bond.", "The values with spin–orbit coupling rest on a further run, with no atom moved and the spins started along c. All the others leave it out. A small change in an actinide's spin doesn't show that the coupling matters little.", "A partly filled 5f shell has several states in r²SCAN, and a calculation can end in one that is up to 0.1 eV per atom above the lowest, with another gap and another ranking of the magnetic orders.", "The moments on plutonium are the spins alone, without the orbital moment, which opposes the spin and is usually as large or larger. The real moments on plutonium, and their order, may be quite different, or they may vanish.", "r²SCAN puts the filled 5f levels of plutonium too high and the empty ones too low, so the real gap may be much wider than r²SCAN's, as it was by 1.5 to 2 eV in our tests of three dioxides."], "caution": "Some of these results are doubtful; see the notes after them.", "structure": {"cell": {"a": 6.15, "b": 7.027, "c": 7.337, "alpha": 102.11, "beta": 89.98, "gamma": 115.1}, "sites": [["Cs", "1a", 0, 0, 0], ["Pu", "1a", 0.7863, 0.281, 0.5748], ["H", "1a", 0.3527, 0.5413, 0.4935], ["Cl", "1a", 0.0545, 0.4943, 0.8842], ["Cl", "1a", 0.1732, 0.5336, 0.3788], ["Cl", "1a", 0.4882, 0.02, 0.7457], ["Cl", "1a", 0.5658, 0.1347, 0.2436], ["Cl", "1a", 0.5968, 0.5545, 0.6593], ["Cl", "1a", 0.9935, 0.0307, 0.4931]], "relaxed_in": "r²SCAN+rVV10", "starting_structure": "a calculated one from the Alexandria database"}, "values": {"magnetic_order": "ferromagnetic", "kind_of_order_is_decided_in_this_method": false, "net_moment_μB_per_formula_unit": 4.0, "magnetisation_T": 0.17, "site_moments_μB": {"Pu": 3.81}, "with_spin_orbit": {"sizes_of_spin_moments_μB": {"Pu": 3.63}, "net_spin_moment_μB_per_formula_unit": 3.85}, "without_it_on_the_same_k_points": {"sizes_of_spin_moments_μB": {"Pu": 3.81}, "net_spin_moment_μB_per_formula_unit": 4.0}, "list_of_orders": [{"order": "parallel spins", "energy_meV_per_magnetic_atom": 0}, {"order": "spins opposed in all of the Pu–Pu pairs at 6.15 Å, all at 7.03 Å and none at 7.34 Å", "energy_meV_per_magnetic_atom": 0.1}, {"order": "spins opposed in none of the Pu–Pu pairs at 6.15 Å, all at 7.03 Å and none at 7.34 Å", "energy_meV_per_magnetic_atom": 0.1}, {"order": "spins opposed in all of the Pu–Pu pairs at 6.15 Å, none at 7.03 Å and none at 7.34 Å", "energy_meV_per_magnetic_atom": 0.2}]}, "ground_state": {"method": "r²SCAN+rVV10", "program": "dft", "energy_above_hull_meV_per_atom": 61}, "notes_on_the_results": {"notes": ["By their coarse meshes of k-points, the list's energies can be several meV off.", "The lowest orders that were compared lie within 1 meV per magnetic atom of each other, so in this method the crystal would order only below about 10 K, if at all, unless other pairs of spins couple more strongly.", "The crystal's relaxation moved far from the starting structure.", "The magnetic order is undecided, since the lowest states are too close to rank with confidence. One of them has opposed spins and no net moment, and the values are for another.", "This is the lowest state found from 12 collinear starts. The list's distances and energies, per Pu, are from rougher runs with fewer k-points, on the structure relaxed from parallel spins. With the full k-points, and relaxed only where that promised a gain, the best other state lies 0.1 meV per Pu higher. In the rougher runs, an opposed order at +0.4 meV per Pu has a gap in r²SCAN+rVV10 that is 0.09 eV wider than parallel spins'. The list leaves out further states, from +0.2 up."]}}